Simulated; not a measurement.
{"formula": "TlLaSnBr6", "space_group": "P-31c", "property": "Mössbauer parameters", "of": {"nucleus": "119Sn"}, "method": {"name": "r²SCAN+rVV10", "program": "dft", "known_error": "In our tests its isomer shifts missed 27 measured ones by 0.12 mm/s on average, and its splittings were typically a quarter off, and too large for tin(II)."}, "notes": ["The parameters are for atoms at rest. Velocities are for the γ ray of 23.87 keV. The splitting has the sign of eQVzz, for the excited level's tabulated quadrupole moment Q of −132 mb (Stone, IAEA, INDC(NDS)-0833, 2021).", "The isomer shift is against CaSnO₃ or SnO₂, from the density at the nucleus by a straight line that is fitted to the measured shifts of 27 sites. How well it ranks similar crystals hasn't been tested.", "Spin–orbit coupling is left out, which can move the gradients at and beside Tl and Sn. In our tests it moved some heavy elements' by next to nothing, and Bi's in Bi₂Se₃ by over half.", "The remaining notes are on the crystal's structure and ground state.", "Without spin–orbit coupling, the gap in r²SCAN+rVV10 of a halide of Tl or Pb is typically about 10% too narrow.", "With spin–orbit coupling a gap in r²SCAN+rVV10 is usually too narrow, so it needn't be nearer the real one than the gap without."], "structure": {"cell": {"a": 7.663, "c": 13.475}, "sites": [["Tl", "2b", 0, 0, 0], ["La", "2c", "1/3", "2/3", 0.25], ["Sn", "2d", "2/3", "1/3", 0.25], ["Br", "12i", 0.0019, 0.3656, 0.1267]], "relaxed_in": "r²SCAN+rVV10", "starting_structure": "a calculated one from the Alexandria database"}, "values": {"sites": {"Sn": {"isomer_shift_mm_per_s": 4.22, "quadrupole_splitting_mm_per_s": -0.04, "Vzz_1e21_V_per_m2": 0.45, "asymmetry": 0, "Vzz_axis": "along c"}}}, "ground_state": {"method": "r²SCAN+rVV10", "program": "dft", "energy_above_hull_meV_per_atom": 81, "magnetic_order": "none"}, "notes_on_the_results": {"notes": ["By Löwdin's projections, Sn's valence shell holds 1.96 s and 1.44 p electrons, of which the p orbital along the axis of Vzz holds 0.47 electrons, and the two across it 0.48 each on average. These counts move charge from anions to cations, so they compare only between sites with like neighbours, and to about 0.03 electron. In our tests an imbalance of under 0.2 electron followed the gradient poorly. In a few test crystals an s electron was worth about +3.6 mm/s of shift, and a p electron −0.4."]}, "run_times": {"this_property": ["r²SCAN+rVV10 single point with electric field gradients (18 atoms, 75 k-points): 18 s on 16 vCPUs (Intel Xeon).", "r²SCAN+rVV10 single point (18 atoms, 75 k-points): 12 s on 16 vCPUs (Intel Xeon).", "Together these used 8.0 vCPU-minutes."]}}